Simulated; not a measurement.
{"step": "SiClF* → SiCl* + F*", "face": "NiSi(111)", "about": "Part of a network of reactions for the thermal atomic layer deposition of NiSi on itself. The slab was cut from the crystal at rev-vdW-DF2's lattice (a = 5.156, b = 3.364, c = 5.600 Å), and is 8.2 Å thick, with its lowest 57% of atoms held and Ni and Si outermost. In rev-vdW-DF2 it had the lowest surface energy, by only 1 to 3%, of 39 endings of 9 low-index faces that aren't polar, each in its smallest cell, at chemical potentials midway between those of the film's equilibria with its two neighbouring solids. In rev-vdW-DF2's tests of this slab with Cl, CO and an adatom, a finer k-mesh than the energies' moved an energy of adsorption by up to 0.01 eV (0.8%), a wider cell (where the site was the same) by 0.009 eV (0.7%), and more held layers by 0.03 eV (2.3%), where the percentages are of those energies' mean size.", "method": "Plane-wave PAW DFT in our DFT code. rev-vdW-DF2 made the structures and vibrations, from starts that learned potentials proposed, and r²SCAN+rVV10, optB88-vdW and RPBE are single points on those structures. optB88-vdW is close kin to rev-vdW-DF2, so their agreement shows little, and RPBE has no dispersion, so it binds large fragments too weakly. A star marks what is adsorbed. Each fragment is alone in its cell on a clean face, where a film that grows is crowded and rough. Energies are electronic, with no zero-point energy unless they say so. The slab is Ni42Si48, with its lowest 51 atoms held, in a cell of 1.16 nm² by 25 Å, with a dipole correction. Its k-mesh is 2×2 shifted for structures and 3×3 shifted for energies, which are extrapolated from a Gaussian smearing of 0.2 eV. Each energy had a search for lower electronic states. rev-vdW-DF2's also tested for a magnet, and the other methods have spin only where it found one. Wavenumbers are with the slab held still, so by the reduced mass the stretch of a bond to one of its atoms is too low, by up to about half where that atom is much the lighter. Reactants and products are each at their lowest found, and apart, from runs that aren't among those timed here. Atoms count as bonded within 1.22 times the sum of their covalent radii plus 0.1 Å, and hollows of different stacking aren't told apart.", "search": "The learned potential PET-MAD began 18 scans and 40 guesses with the bonds half made, and refined the lowest, which it also tried at 24 other places. Another learned potential climbed from 32 copies of the lowest tops. DFT tried 1 of the lowest paths, and a lower one may exist. Moves between sites and conformers are taken to be faster than the step. One calculator jumped between all these structures, which is the likely cause of any warning on its trajectory's energy.", "known_errors": ["Against 15 barriers of small molecules on Ru, Rh, Ir and NiAl, derived from measurements (three are those of functionals that match molecular beams, one of them RPBE), the mean absolute error was 0.41 eV (46% of the mean size) in rev-vdW-DF2, 0.50 (55%) in r²SCAN+rVV10, 0.35 (39%) in optB88-vdW and 0.16 (18%) in RPBE. On average rev-vdW-DF2 put the 7 from the gas 0.56 eV (77%) too low, the 5 splittings on the surface 0.29 eV (31%) too low and the 3 recombinations 0.28 eV (22%) too high. In rev-vdW-DF2, 29 differences between them of over 0.2 eV (0.87 on average) were 58% off, and 86% had the right sign. So rev-vdW-DF2 missed our pass mark (0.2 eV and 25%, with differences under 50% off and 85% right in sign). RPBE met it. Trends between faces are barely tested. No measured case had a halogen, a precursor or a large ligand, or was on Mo or a silicide.", "A random 162 steps were searched again on PET-MAD alone, about three times as hard and from another seed. In rev-vdW-DF2 its top was over 0.1 eV lower (about 14% of a typical barrier) in 24, and that much higher in 11. Only 10 of the lower ones were converged saddles that lead to the products, and those were at most 0.5 eV lower.", "As a test of the program alone, VASP made r²SCAN+rVV10 single points on the same structures for 1099 steps of smaller fragments without spin. Its barriers differed from our DFT code's by a mean 0.004 eV (0.6% of their mean size), and by at most 0.03."], "outcome": "The top is a saddle that was converged on DFT's forces, with a negative curvature along its mode. DFT relaxations from its two sides gave the structures before and after it. Those could stop at 0.05 eV/Å, so either may be a shelf and no true minimum.", "top_above_the_reactants_eV": {"rev-vdW-DF2": 0.44, "r²SCAN+rVV10": 0.34, "optB88-vdW": 0.52, "RPBE": 0.59, "range": "0.25 eV, 53% of their mean size (0.18 eV without RPBE)"}, "reaction_energy_eV": {"rev-vdW-DF2": -0.76, "r²SCAN+rVV10": -0.97, "optB88-vdW": -0.66, "RPBE": -0.73, "range": "0.31 eV, 40% of their mean size (0.31 eV without RPBE)", "signs": "agree"}, "rates": {"about": "By transition-state theory, at kT/h over the highest in free energy of the top and the two sides, with no tunnelling, diffusion or count of equivalent paths. Where two fragments meet, a constant is per site, and is to be multiplied by both coverages. The adsorbate's atoms vibrate harmonically on a rigid slab, with imaginary modes and those under 50 cm⁻¹ raised to that, which understates the entropy of what is loosely bound.", "°C": [200, 300, 400], "forward": {"rev-vdW-DF2_zero_point_change_to_the_top_eV": -0.02, "rev-vdW-DF2_prefactor_over_the_top_at_300_°C_per_s": "1.3e+12", "log10_rate_constant_per_s": {"rev-vdW-DF2": [7.6, 8.4, 9.0], "r²SCAN+rVV10": [8.7, 9.3, 9.8], "optB88-vdW": [6.7, 7.7, 8.4], "RPBE": [6.0, 7.1, 7.9], "range": [2.7, 2.2, 1.9], "range_without_RPBE": [2.0, 1.6, 1.4]}}, "backward": {"rev-vdW-DF2_zero_point_change_to_the_top_eV": -0.01, "rev-vdW-DF2_prefactor_over_the_top_at_300_°C_per_s": "2.0e+12", "log10_rate_constant_per_s": {"rev-vdW-DF2": [-0.3, 1.9, 3.4], "r²SCAN+rVV10": [-1.5, 0.9, 2.6], "optB88-vdW": [-0.2, 2.0, 3.5], "RPBE": [-1.7, 0.8, 2.5], "range": [1.5, 1.2, 1.0], "range_without_RPBE": [1.3, 1.1, 0.9]}}}, "in_rev-vdW-DF2": {"apart": {"SiClF*": "Si to 2 Si", "F*": "F to 1 Si", "SiCl*": "Si to 2 Ni and 3 Si"}, "along_the_path": {"before": {"eV_against_the_top_on_the_structures_mesh": -0.09, "parting_F1–Si2_Å": 1.64, "bonded": "Si to 1 Ni and 2 Si"}, "top": {"eV_against_the_top_on_the_structures_mesh": 0.0, "parting_F1–Si2_Å": 1.74, "bonded": "F to 1 Si; Si to 1 Ni and 2 Si"}, "after": {"eV_against_the_top_on_the_structures_mesh": -0.45, "parting_F1–Si2_Å": 3.08, "bonded": "F to 1 Si; Si to 1 Ni and 3 Si"}}, "at_the_top": {"bonds_to_the_slab_Å": {"F1–Si(s)": [2.16], "Si2–Ni(s)": [2.33], "Si2–Si(s)": [2.34, 2.62]}, "own_bonds_Å": {"F1–Si2": 1.74, "Si2–Cl3": 2.08}, "bader_charge_e": -0.29, "bader_charges_e": {"F1": -0.88, "Si2": 1.32, "Cl3": -0.72}, "work_function_eV": {"clean": 4.92, "with_it": 5.1}, "d_band_centre_of_the_bonded_atoms_when_clean_eV": -2.02, "largest_move_of_a_slab_atom_Å": 0.87, "wavenumbers_cm-1": "52i 63 109 158 185 268 317 502 518", "structure_Å": "F1 0.00 0.00 1.55; Si2 -1.53 0.68 1.05; Cl3 -2.21 1.04 2.99; Si(s) 1.32 -0.50 -0.09; Si(s) -0.95 2.52 -0.26; Si(s) -1.96 -1.56 -0.25; Ni(s) -3.43 0.24 -0.22"}}, "notes_on_the_results": {"doubts": ["The top moves an atom of the slab by 0.87 Å, so it doesn't simply lie on the face as that was cut."]}, "run_times": ["a search for a fragment's poses with the learned potential PET-MAD (93 atoms): 677 s on 16 vCPUs (AMD EPYC).", "a search for a step's saddles with the learned potential PET-MAD (93 atoms): 1,004 s on 16 vCPUs (AMD EPYC).", "rev-vdW-DF2 search for a saddle and its ends in our DFT code, with the learned potential PET-MAD choosing the steps (93 atoms): 355 s on 16 vCPUs (AMD EPYC).", "rev-vdW-DF2 relaxation of a slab in our DFT code (90 atoms): 40 s on 16 vCPUs (AMD EPYC).", "rev-vdW-DF2 single point on a slab in our DFT code, with a search for lower electronic states, 3 runs (90 to 93 atoms): 27 to 352 s each on 16 vCPUs (AMD EPYC).", "r²SCAN+rVV10 single point on a slab in our DFT code, with a search for lower electronic states, 2 runs (90 to 93 atoms): 126 to 197 s each on 16 vCPUs (AMD EPYC).", "optB88-vdW single point on a slab in our DFT code, with a search for lower electronic states, 2 runs (90 to 93 atoms): 44 to 73 s each on 16 vCPUs (AMD EPYC).", "RPBE single point on a slab in our DFT code, with a search for lower electronic states, 2 runs (90 to 93 atoms): 29 to 52 s each on 16 vCPUs (AMD EPYC).", "searches for saddles and their ends with a learned potential, and not DFT (93 atoms): 21 s on one shared H100.", "rev-vdW-DF2 force constants of an adsorbate by finite differences in our DFT code (93 atoms): 367 s on 16 vCPUs (AMD EPYC)."]}